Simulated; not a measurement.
{"material": "amorphous Al₄₆Hf₁₉La₁₈Zr₁₇ oxide", "family": "amorphous high-κ oxides", "design": {"base": "Al", "second": "Hf", "second_percent": 19, "third": "Zr", "third_percent": 17, "fourth": "La", "fourth_percent": 18, "nitrogen": 0}, "nominal_atomic_percent": {"Al": 17.16, "Hf": 7.09, "La": 6.72, "O": 62.69, "Zr": 6.34}, "method": "The learned potential PET-MAD-S 1.6 cooled 6 melts of about 100 atoms (starting temperature 3100 to 3800 K) at 69 to 83 K/ps, with its pressure corrected to DFT's, to 45% of their starting temperature, and then to 300 K in a few ps. r²SCAN+rVV10 then relaxed each glass's atoms and volume at 0 K. Springs kept the hot anions from pairing. So fast a quench leaves more disorder than a real glass has, and the composition may really crystallise or unmix. VASP then calculated the cells in r²SCAN+rVV10 at one k-point, without spin. A cell counts as relaxed if no force is over 0.15 eV/Å. A learned potential proposes how the ions follow a strain or a field, and directions in which it slides are pinned. That can leave one cell's modulus a fifth too high. The moduli are Voigt's averages, an upper bound. Neighbours are counted within 1.32 times the cation's usual distance to its three nearest anions, and their means are over the cations. The mean bond length averages each kind of bond's median. The formation energy is from the elements' crystals and molecules, whose runs had their own cutoff and k-meshes, with no correction. The electrons' responses are plain r²SCAN's. The spectrum is of independent electrons on a finer mesh, with the empty bands raised by HSE06's shift. Tauc's line is fitted where α is 30,000 to 200,000 per cm, and no gap is given where it ends well below the cells' lowest transitions. The index is at 633 nm, from ε∞ in a finite field, with that spectrum's dispersion.", "check_against_measurements": {"summary": "Against measurements on dense films and bulk glasses of oxides and oxynitrides, this method's mean error, and its root-mean-square error in a change, were: density 1% low and 5% (45 cases); Young's modulus 18% low and 21% (29 cases); index 1% high and 3% (34 cases); dielectric constant κ 3% low and 37% (76 cases); Tauc gap 13% low and 23% (31 cases, and 1 with no value). Over amorphous materials of all sorts, they were 1% high and 2% for 50 bond lengths, and 1% high and 13% for 53 coordination numbers. No formation energy or thermal conductivity was compared.", "properties": {"density": {"bar": "met", "least_change_taken_as_resolved": "12%"}, "Young's modulus": {"bar": "missed, with an error in a change of 21% (23% among films), against a bar of 11% and 64% for predicting no change", "least_change_taken_as_resolved": "26%"}, "refractive index": {"bar": "missed, with an error in a change of 4.1% among films, against a bar of 3.5% and 19% for predicting no change", "least_change_taken_as_resolved": "7%"}, "dielectric constant κ": {"bar": "missed, with an error in a change of 37% (45% among films), against a bar of 15% and 90% for predicting no change", "least_change_taken_as_resolved": "57%"}, "Tauc gap": {"bar": "missed, with an error in a change of 23%, against a bar of 9% and 39% for predicting no change", "least_change_taken_as_resolved": "26%"}, "mean bond length": {"bar": "missed, with an error in a change of 2.7% among films, against a bar of 2% and 22% for predicting no change", "least_change_taken_as_resolved": "4%"}, "mean coordination number": {"bar": "missed, with an error in a change of 13% (15% among films), against a bar of 10% and 69% for predicting no change", "least_change_taken_as_resolved": "17%"}}}, "density_g_per_cm3": {"mean": 5.571, "standard_error": 0.036, "cells": 6}, "youngs_modulus_gpa": {"mean": 115.683, "standard_error": 4.784, "cells": 6}, "refractive_index": {"mean": 1.933, "standard_error": 0.007, "cells": 4}, "static_dielectric_constant": {"mean": 17.211, "standard_error": 0.621, "cells": 4}, "tauc_gap_ev": {"mean": 5.622, "standard_error": 0.028, "cells": 4}, "mean_coordination": {"mean": 5.652, "standard_error": 0.03, "cells": 6}, "mean_bond_length_angstrom": {"mean": 2.096, "standard_error": 0.007, "cells": 6}, "formation_energy_ev_per_atom": {"mean": -3.514, "standard_error": 0.002, "cells": 6}, "reuss_lower_bound_on_youngs_modulus_gpa": 90.393, "neighbours": {"Al": {"O": {"number": 4.447, "median_distance_angstrom": 1.79}}, "Hf": {"O": {"number": 6.31, "median_distance_angstrom": 2.107}}, "La": {"O": {"number": 7.366, "median_distance_angstrom": 2.522}}, "O": {"Al": {"number": 1.218, "median_distance_angstrom": 1.79}, "Hf": {"number": 0.705, "median_distance_angstrom": 2.107}, "La": {"number": 0.803, "median_distance_angstrom": 2.522}, "Zr": {"number": 0.641, "median_distance_angstrom": 2.131}}, "Zr": {"O": {"number": 6.342, "median_distance_angstrom": 2.131}}}, "spectrum": {"note": "Near and below the gap it includes the defect states that so fast a quench leaves.", "photon_energy_ev": [4.6, 5.1, 5.6, 6.1, 6.6, 7.1, 7.6, 8.1, 8.6], "epsilon_2": [0.0, 0.0, 0.035, 0.28, 1.058, 2.25, 3.146, 3.602, 3.943]}, "notes_on_the_results": {"remarks": ["HSE06's highest filled and lowest empty levels at Γ, which may be a defect's, lie 5.23, 5.15, 5.36, 5.37 eV apart in the cells. It puts the six levels on each side of the gap 1.23 eV further apart, on average, than r²SCAN does.", "Tauc's line is fitted to the cells' mean r²SCAN spectrum of independent electrons, raised by that much, where α is 30,000 to 200,000 cm⁻¹. α first reaches 10,000 cm⁻¹ at 5.80 eV and 100,000 cm⁻¹ at 6.45 eV.", "The cells' own indices are 1.945, 1.913, 1.943, 1.929, and those cells' mean density is 5.594 g/cm³."]}, "run_times": ["melt and quench on the learned potential PET-MAD-S 1.6 (with VASP's single points, to correct its pressure), 6 runs (99 to 102 atoms): 6,356 to 7,311 s each on 4 vCPUs (AMD EPYC).", "r²SCAN+rVV10 relaxation in VASP, 6 runs (99 to 102 atoms): 374 to 1,374 s each on 16 vCPUs (AMD EPYC, Intel Xeon).", "r²SCAN response to a field in VASP, 4 runs (99 to 102 atoms): 1,603 to 2,340 s each on 16 vCPUs (AMD EPYC, Intel Xeon).", "r²SCAN+rVV10 force constants in VASP, 4 runs (99 to 102 atoms): 609 to 1,028 s each on 16 vCPUs (AMD EPYC, Intel Xeon).", "r²SCAN+rVV10 elastic constants in VASP, 6 runs (99 to 102 atoms): 1,044 to 1,789 s each on 16 vCPUs (AMD EPYC, Intel Xeon).", "HSE06 levels in VASP, 4 runs (99 to 102 atoms): 236 to 332 s each on 16 vCPUs (AMD EPYC).", "r²SCAN optical spectrum in VASP, 4 runs (99 to 102 atoms): 750 to 1,381 s each on 16 vCPUs (AMD EPYC, Intel Xeon)."]}